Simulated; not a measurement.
{"formula": "KBaFeO3", "space_group": "Cmce", "property": "orbital make-up of the electronic states", "method": {"name": "r²SCAN+U (U = 2.5 eV on Fe), with Löwdin's projections of the states", "program": "our DFT code", "known_error": "In our tests on eleven compounds of Cr to Ni, VASP's U, which acts on other orbitals than our DFT code's, gave the d states 1 to 9 points more of the valence edge, in one made the lowest empty state another band's, and moved the d states' centre up by up to 0.4 eV and the anion's p down by up to 0.6 in the five where those were compared, while another choice of orbitals often changes a share by 10 to 60% of itself."}, "notes": ["Our DFT code projects the states on free atoms' orbitals, made orthogonal by Löwdin's method, and our own script averages over energy, so counts and shares are approximate.", "A shell's centre is the mean energy of the middle 80% of its filled states, over all its element's atoms, and its marks are the means around their 10% and 90% points. Its count includes its share of the bonds, so a formally empty shell has one too.", "What a shell has below the lowest energy that is counted, as in the 2s bands of N, O and F, is left out, so its count can be short.", "Energies are from the valence-band top, and states are counted down to −12 eV, or −17 for K 3p and Ba 5p. A shell may have gaps between its marks, so its centre is a mean and needn't be a level. Weight in a distant band can pull a mark far out, and the centre too.", "The U lowers the filled states of the shell that it acts on and raises the empty ones, so these figures depend on its size.", "The shares of the highest filled and the lowest empty state are means over any states that are degenerate with them. Those within 0.3 eV can differ, since a flatter band nearby can outweigh that state.", "The rest of the states lies in shells that aren't named, such as most elements' outer s, or in no orbital, as between the atoms. Most metals' empty p shells aren't projected on, so their neighbours' counts and shares take in part of that weight.", "The empty d shell of Ba is projected on for the shares, and not for the counts.", "The d shell of Ba is wide enough to take in part of the neighbours' states, so its weight in the filled states can be too high.", "These states are calculated without spin–orbit coupling, which would split Ba 5p.", "The remaining notes are on the crystal's structure and ground state.", "In our tests on oxides, the gap in r²SCAN with a U missed measured ones by 0.5 eV on average, and was about as often too wide as too narrow.", "r²SCAN+U can choose the wrong magnetic order, or give one to a crystal that really has none."], "structure": {"cell": {"a": 5.813, "b": 11.56, "c": 12.803}, "sites": [["K", "8f", 0, 0.0479, 0.1416], ["Ba", "8f", 0, 0.1434, 0.5808], ["Fe", "8f", 0, 0.2304, 0.3365], ["O", "8e", 0.25, 0.2685, 0.25], ["O", "8f", 0, 0.0753, 0.3764], ["O", "8f", 0, 0.1703, 0.9511]], "relaxed_in": "r²SCAN+U (U = 2.5 eV on Fe)", "starting_structure": "a measured one from the Crystallography Open Database"}, "values": {"filled_shells": {"K 3p": {"electrons_per_atom": 6.0, "centre_eV": -12.94, "lower_mark_eV": -13.0, "upper_mark_eV": -12.8}, "Ba 5p": {"electrons_per_atom": 5.9, "centre_eV": -11.0, "lower_mark_eV": -11.2, "upper_mark_eV": -10.2}, "Fe 3d": {"electrons_per_atom": 5.8, "centre_eV": -4.62, "lower_mark_eV": -6.0, "upper_mark_eV": -0.9}, "O 2p": {"electrons_per_atom": 5.3, "centre_eV": -1.82, "lower_mark_eV": -4.4, "upper_mark_eV": -0.5}}, "shares_within_0.3_eV_of_the_valence_band_top_percent": {"O 2p": 76, "Fe 3d": 18, "Ba 5d": 2, "the rest": 5}, "shares_within_0.3_eV_of_the_conduction_band_bottom_percent": {"Fe 3d": 77, "O 2p": 13, "Ba 5d": 5, "the rest": 4}, "shares_of_the_highest_filled_state_percent": {"O 2p": 77, "Fe 3d": 17, "Ba 5d": 1, "the rest": 5}, "shares_of_the_lowest_empty_state_percent": {"Fe 3d": 76, "O 2p": 12, "Ba 5d": 8, "the rest": 5}}, "ground_state": {"method": "r²SCAN+U", "program": "our DFT code", "energy_above_hull_meV_per_atom": 0, "magnetic_order": "antiferromagnetic"}, "notes_on_the_results": {"notes": ["The highest energy at which K 3p holds most of the states is −12.80 eV, and the next band begins 1.50 eV above that. The highest energy at which Ba 5p holds most of the states is −10.75 eV, and the next band begins 4.50 eV above that."]}, "run_times": {"this_property": ["Our DFT code, r²SCAN+U single point with density of states, 2 runs (48 atoms, 45 k-points, 250-point k-mesh for the density of states, spin-polarised): 6.4 to 6.9 min each on 16 vCPUs (AMD EPYC).", "Of these, the runs added for the analysis of the shells (methods run: r²SCAN+U) used 1.7 vCPU-hours.", "Of these, the runs added for the analysis of the band edges (methods run: r²SCAN+U) used 1.8 vCPU-hours.", "A calculation may also rest on runs that weren't added for it."]}}